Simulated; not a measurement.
{"formula": "RbCaNpBr6", "space_group": "P-31c", "property": "Mössbauer parameters", "of": {"nucleus": "237Np"}, "method": {"name": "r²SCAN", "program": "dft", "known_error": "In our tests its isomer shifts missed 6 measured ones by 6 mm/s on average, of a range of 92."}, "notes": ["The parameters are for atoms at rest. They are calculated with harder PAW data than usual. Velocities are for the γ ray of 59.54 keV. They are calculated without the U, on the structure and in the magnetic order that r²SCAN+U gave. The coupling is eQVzz, for the ground level's tabulated quadrupole moment Q of +3886 mb (Stone, IAEA, INDC(NDS)-0833, 2021).", "The isomer shift is against NpAl₂, from the density at the nucleus by a straight line that is fitted to the measured shifts of 6 sites. So few sites, of which only one is in a metal, make the known error itself unsure. The one of Np(VI) was missed by 16 mm/s when it was left out of the fit. We haven't compared this nucleus's calculated couplings with measured ones.", "Spin–orbit coupling is left out, which can move the gradients at and beside Np. In our tests it moved some heavy elements' by next to nothing, and Bi's in Bi₂Se₃ by over half.", "The gradients are those of the magnetic state, whose order, uneven filling of the orbitals or slight distortion can give a site a gradient or an asymmetry that the structure's symmetry forbids.", "The remaining notes are on the crystal's structure and ground state.", "The ground state's moments on neptunium are the spins alone, without the orbital moments that spin–orbit coupling brings. The real moments on neptunium, and their order, may be quite different, or they may vanish.", "With spin–orbit coupling a gap in r²SCAN+U is usually too narrow, so it needn't be nearer the real one than the gap without.", "r²SCAN+U can choose the wrong magnetic order, or give one to a crystal that really has none."], "caution": "The crystal's structure or ground state is in some doubt; see the notes after the results.", "values": {"sites": {"Np": {"isomer_shift_mm_per_s": 29, "quadrupole_coupling_mm_per_s": null}}}, "structure": {"cell": {"a": 7.596, "c": 14.595}, "sites": [["Rb", "2b", 0, 0, 0], ["Ca", "2c", "1/3", "2/3", 0.25], ["Np", "2d", "2/3", "1/3", 0.25], ["Br", "12i", -0.002, 0.3689, 0.638]], "relaxed_in": "r²SCAN+U (U = 1 eV on Np)", "starting_structure": "a calculated one from the Alexandria database"}, "ground_state": {"method": "r²SCAN+U", "program": "dft", "energy_above_hull_meV_per_atom": 24, "magnetic_order": "ferromagnetic", "kind_of_order_is_decided_in_this_method": false}, "notes_on_the_results": {"notes": ["At Np the calculation gives a quadrupole coupling eQVzz of +12.97 mm/s, from Vzz = +6.63 along c and η = 0, with Vzz in 10²¹ V/m².", "No quadrupole coupling is given as a value, since the f shell may be partly filled, and this calculation can't be relied on for which of its orbitals are filled.", "No hyperfine field is given, since at Np it usually comes mostly from the 5f electrons' orbital moment, which needs spin–orbit coupling.", "The remaining notes are on the crystal's structure and ground state.", "The magnetic order is undecided, since the lowest states are too close to rank with confidence. The spins lie 7.6 Å or more apart and hardly couple, so they would be paramagnetic at all but the lowest temperatures.", "The electrons with a U may settle in several states, and this is the lowest that a search found in this cell."]}, "run_times": {"this_property": ["r²SCAN single point (18 atoms, 18 k-points, spin-polarised): 85 s on 4 vCPUs (Intel Xeon).", "r²SCAN single point (18 atoms, 75 k-points, spin-polarised): 34 s on 16 vCPUs (Intel Xeon).", "r²SCAN single point with electric field gradients (18 atoms, 75 k-points, spin-polarised, 800 eV cutoff): 1.8 min on 16 vCPUs (Intel Xeon).", "Together these used 44 vCPU-minutes."]}}